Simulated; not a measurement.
{"formula": "CuFeS2", "space_group": "I-42d", "property": "relaxed structure and ground state", "method": {"name": "r²SCAN", "program": "VASP 6.6.1", "in_general": "The crystal is relaxed with density functional theory in VASP, a plane-wave PAW code, using r²SCAN, a meta-GGA functional, with spin. DFT starts from a learned potential's guess (PET-MAD or PET-OMat) where that lies near the starting structure, and from the starting structure too where the guess goes far. A few collinear magnetic orders are tried wherever a moment survives, and the relaxation keeps the starting symmetry unless such an order lowers it. All this is at 0 K, for perfectly ordered crystals, without zero-point energy, spin–orbit coupling, a Hubbard U or long-range dispersion forces. VASP gives the energies, forces and stresses, and our own optimiser moves the atoms and the cell, with the stress corrected for the finite cutoff."}, "values": {"volume_Å3_per_atom": 17.98, "density_g_per_cm3": 4.24, "formation_energy_eV_per_atom": -0.547, "cohesive_energy_eV_per_atom": 4.15, "band_gap_eV": 0.49, "least_direct_gap_eV": 0.72, "magnetic_order": "antiferromagnetic", "net_spin_moment_μB_per_formula_unit": 0.0, "largest_atomic_spin_moment_μB": 3.37}, "structure": {"cell": {"a": 5.261, "c": 10.391}, "sites": [["Cu", "4a", 0, 0, 0], ["Fe", "4b", 0, 0, 0.5], ["S", "8d", 0.2548, 0.25, 0.125]], "relaxed_in": "r²SCAN", "starting_structure": "a measured one from the Crystallography Open Database", "before_relaxation": {"space_group": "I-42d", "cell": {"a": 5.289, "c": 10.422}, "sites": [["Cu", "4a", 0, 0, 0], ["Fe", "4b", 0, 0, 0.5], ["S", "8d", 0.2574, 0.25, 0.125]]}}, "measured": ["Measured at an unlisted temperature: a = 5.289 Å and c = 10.422 Å (Elliot, Acta Crystallographica B, 2010; COD 2104742). The relaxed volume is 1.4% smaller. In the measured cell, the relaxed fractional coordinates put every atom within 0.02 Å of its measured place."], "notes_on_the_results": {"notes": ["Relaxed CuFeS₂: space group I-42d, 8 atoms in the primitive cell, 17.98 Å³ per atom, 4.24 g/cm³", "Neighbours: Cu has 4 S at 2.28 Å [CuS₄ tetrahedron]. Fe has 4 S at 2.25 Å [FeS₄ tetrahedron]. S has 2 Fe at 2.25 Å and 2 Cu at 2.28 Å. The shortest Cu–Cu distance is 3.70 Å, Cu–Fe 3.70 Å and Fe–Fe 3.70 Å.", "Formation energy: −0.547 eV per atom, from fcc Cu (space group Fm-3m), ferromagnetic bcc Fe (space group Im-3m) and orthorhombic S₈ (space group Fddd).", "Magnetism: antiferromagnetic, with no net moment. Spins are opposed in all of the Fe–Fe pairs at 3.70 Å and in none at 5.26 Å. The spins form alternating (001) layers, 2.6 Å apart. The moments within atomic spheres, whose radii are about 0.4 of each atom's shortest bond and so grow with it, are Fe ±3.37 μB.", "This is the lowest state found from 11 collinear starts. On the structure relaxed from parallel spins, rougher runs with fewer k-points give the states these energies in meV per Fe, by the share of Fe–Fe pairs that are opposed: this order (all at 3.72 Å and none at 5.29 Å), −369; 3/4 at 3.72 Å and half at 5.29 Å, −302; half at 3.72 Å and none at 5.29 Å, −206; half at 3.72 Å and all at 5.29 Å, −197; parallel, 0. With each relaxed and with the full k-points, this state lies 391 meV per Fe below parallel spins. The list leaves out further states, from −124 up. In the list, the state at 0 is a metal.", "Band gap (r²SCAN): 0.49 eV, indirect, from the zone-boundary point k = (0.5, 0.5, 0) to the zone-boundary point k = (0, 0, 1). The least direct gap is 0.72 eV, at the zone-boundary point k = (0.5, 0.5, 0). Here k is in the reciprocal axes of the conventional cell."]}, "run_times": {"this_calculation": ["VASP, r²SCAN single point, 12 runs: from 62 s (8 atoms, 32 k-points, spin-polarised, light settings) to 10 min (16 atoms, 72 k-points, spin-polarised, light settings) on 4 vCPUs, summing to 37 min.", "VASP, r²SCAN single point, 5 runs (spin-polarised): from 98 s (8 atoms, 147 k-points) to 8.7 min (16 atoms, 108 k-points, light settings) on 16 vCPUs, summing to 30 min.", "The learned potential PET-OMat, finite-difference Hessian to precondition DFT's relaxation, 4 runs: from 8 s to 8 s (both of those: 8 atoms) on 4 vCPUs (Intel Xeon), summing to 32 s.", "VASP, r²SCAN relaxation, 4 runs (spin-polarised): from 9.5 min (8 atoms, 128 k-points, 5 steps) to 20 min (16 atoms, 36 k-points, 5 steps) on 16 vCPUs, summing to 49 min.", "VASP, r²SCAN single point with band energies (8 atoms, 147 k-points, bands at 135 k-points, spin-polarised): 5.9 min on 16 vCPUs (AMD EPYC).", "Together these used 25 vCPU-hours."]}}